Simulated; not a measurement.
{"formula": "CuGaS2", "space_group": "I-42d", "property": "an insulator's optical gap, which is its quasiparticle gap less the exciton's binding", "method": {"name": "G₀W₀ with the Wannier–Mott model, starting from the crystal as relaxed in r²SCAN", "program": "dft", "as_run": ["Optical gap by G₀W₀, with the Wannier–Mott model in place of the Bethe–Salpeter equation, in the DFT code, from r²SCAN's states on its structure from r²SCAN. Spin–orbit coupling, phonons and the ions' screening are left out."], "by_quantity": ["optical gap: G₀W₀ and the Wannier–Mott model, for the lowest exciton, which may be dark or indirect; with the binding by the Wannier–Mott model"], "in_general": "The lowest singlet exciton's binding energy is taken off G₀W₀'s gap from r²SCAN. Spin–orbit coupling, phonons and the ions' screening are left out. The result missed 45 measured optical gaps above 3 eV by 0.4 eV on average, against HSE06's 0.8. It averaged 0.3 eV too low above 5 eV. Those tests extrapolated the basis, where this calculation takes the DFT code's correction for it, and their errors needn't hold where compact d or f levels form a band edge. The DFT code calculates the quasiparticle levels and solves the equation. Our own scripts extrapolate both in k-points, apply the DFT code's correction for the incomplete basis, subtract the binding from the gap, and use the Wannier–Mott formula for an exciton that is too wide.", "caveats": ["No parameter was fitted to measurement, but r²SCAN is G₀W₀'s usual start here because it came nearest to measured gaps in tests, which may have included this crystal."]}, "notes": ["Optical gap by G₀W₀, with the Wannier–Mott model in place of the Bethe–Salpeter equation, in the DFT code, from r²SCAN's states on its structure from r²SCAN. Spin–orbit coupling, phonons and the ions' screening are left out."], "caution": "Some of these results are doubtful; see the notes after them.", "values": {"optical_gap_by_G₀W₀_and_the_Wannier–Mott_model_in_eV": "2.13 (with the binding by the Wannier–Mott model)", "energy_of_the_lowest_direct_exciton_by_G₀W₀_and_the_Wannier–Mott_model_in_eV": 2.13, "excess_of_the_least_direct_gap_over_the_band_gap_by_G₀W₀_before_the_exciton_in_eV": 0, "binding_energy_of_the_exciton_that_the_optical_gap_counts_in_eV": "0.03 (by the Wannier–Mott model)", "band_gap_by_G₀W₀_before_the_exciton_in_eV": 2.16, "is_found_to_have_a_dark_or_weak_lowest_exciton_with_no_bright_line_within_0.4_eV_(counted_as_no_if_its_brightness_isn't_calculated)": false}, "structure": {"cell": {"a": 5.319, "c": 10.513}, "sites": [["Cu", "4a", 0, 0, 0], ["Ga", "4b", 0, 0, 0.5], ["S", "8d", 0.2501, 0.25, 0.125]], "relaxed_in": "r²SCAN", "starting_structure": "a measured one from the Crystallography Open Database"}, "notes_on_the_results": {"notes": ["Band gap by G₀W₀: 2.16 eV, direct, at Γ.", "The bands' curvature at r²SCAN's least direct gap suggests an exciton with a radius of 31 Å, too wide for the equation's k-meshes, so the equation wasn't tried. The Wannier–Mott model stands in, with r²SCAN's masses and an electronic permittivity of 7.43 by perturbation theory. It gives a binding energy of 0.03 eV. The exciton's brightness isn't calculated.", "Optical gap: 2.13 eV, with a numerical error of about 0.25 eV. That error's share from the basis isn't measured for this crystal, but is taken as 40% of G₀W₀'s correction for it, and at least 0.25 eV.", "The compact d levels of Cu converge very slowly with the basis in GW, so where they form a band edge, the gap rests on the DFT code's correction for that basis, and may be off by a few tenths of an eV."], "on_the_method": {"caveats": ["The bands' curvature at r²SCAN's least direct gap suggests an exciton with a radius of 31 Å, too wide for the equation's k-meshes, so the equation wasn't tried. The Wannier–Mott model stands in, with r²SCAN's masses and an electronic permittivity of 7.43 by perturbation theory. It gives a binding energy of 0.03 eV.", "The compact d levels of Cu converge very slowly with the basis in GW, so where they form a band edge, the gap rests on the DFT code's correction for that basis, and may be off by a few tenths of an eV."], "uncertainty_of_the_calculation": {"optical gap": "0.25 eV"}}}, "run_times": {"this_calculation": ["G₀W₀@r²SCAN quasiparticle energies with their ground state, 2 runs (8 atoms, 382 bands, 100 eV screening cutoff): 93 s (32 k-points) and 4.7 min (75 k-points) on 4 vCPUs (AMD EPYC).", "G₀W₀@r²SCAN quasiparticle energies without the basis correction, with their ground state (8 atoms, 75 k-points, 382 bands, 100 eV screening cutoff): 43 s on 4 vCPUs (Intel Xeon).", "G₀W₀@r²SCAN quasiparticle energies with the basis correction, with their ground state (8 atoms, 75 k-points, 247 bands, 100 eV screening cutoff): 48 s on 4 vCPUs (Intel Xeon).", "r²SCAN single point with band energies, 2 runs (8 atoms): 10 s (75 k-points, bands at 16 k-points) and 11 s (245 k-points, bands at 53 k-points) on 4 vCPUs.", "r²SCAN DFPT permittivity and Born charges with their ground state (8 atoms, 288 k-points, 1,152-point k-mesh for the field's response in a reduced basis, 4,800-point k-mesh for the sum of the electric susceptibility): 5.1 min on 16 vCPUs (Intel Xeon).", "Together these used 1.9 vCPU-hours."]}}